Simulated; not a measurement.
{"formula": "FePd6Cu", "space_group": "P4/mmm", "property": "plasma frequency and Fermi velocity", "method": {"name": "r²SCAN", "program": "The DFT code and BoltzTraP2 26.3.1", "known_error": "In our tests on 28 metals, its plasma frequencies missed the measured ones by 13% in the median and were mostly too high, most of all in the magnets Fe and FeSn, at 1.7 and 2.6 times the measured."}, "notes": ["BoltzTraP2 interpolated the bands from 1092 irreducible k-points. The sums over the Fermi surface are at 300 K, without spin–orbit coupling. The plasma frequency is Drude's, unscreened. All electrons are taken to have one mean free path λ, which isn't calculated. Correlations that make electrons heavier are left out.", "These are the figures of the magnetic order that is given, and can change much with that order.", "The remaining notes are on the crystal's structure and ground state.", "r²SCAN puts the magnetic metals Cr, Fe and Co too low in energy beside many of their compounds, so one that has been made can seem unstable, most of all where that element is among its competing phases.", "r²SCAN can give a metal moments that are too large, or that the real one lacks, and can choose the wrong order."], "values": {"plasma_frequency_eV": 5.68, "rms_fermi_velocity_1e5_m_per_s": 4.54, "resistivity_times_mean_free_path_1e-16_ohm_m2": 8.85, "lowest_plasma_frequency_eV": 5.58, "highest_plasma_frequency_eV": 5.72, "resistivity_times_mean_free_path_along_best_axis_1e-16_ohm_m2": 8.58, "resistivity_times_mean_free_path_along_worst_axis_1e-16_ohm_m2": 9.46, "spin_polarisation_of_current_percent": 35}, "structure": {"cell": {"a": 3.857, "c": 7.673}, "sites": [["Fe", "1a", 0, 0, 0], ["Pd", "1c", 0.5, 0.5, 0], ["Pd", "1d", 0.5, 0.5, 0.5], ["Pd", "4i", 0, 0.5, 0.2479], ["Cu", "1b", 0, 0, 0.5]], "relaxed_in": "r²SCAN", "starting_structure": "a calculated one from the Alexandria database"}, "ground_state": {"method": "r²SCAN", "program": "dft", "energy_above_hull_meV_per_atom": 25, "magnetic_order": "ferromagnetic"}, "notes_on_the_results": {"notes": ["The plasma frequency is 5.72 eV in the ab plane and 5.58 along c, with a root mean square of 5.68.", "The resistivity times λ is 8.58 × 10⁻¹⁶ Ω m² in the ab plane and 9.46 along c, with a harmonic mean of 8.85.", "The mean plasma frequency is 4.67 eV for the majority spin and 3.23 eV for the minority spin, which add in squares. In these sums the two spins have 0.24 and 0.61 states per eV and atom, with root-mean-square velocities of 7.00 and 3.05 × 10⁵ m/s. With one relaxation time, the current's spin polarisation is 35%, in favour of the majority spin."]}, "run_times": {"this_property": ["r²SCAN single point with band energies, 9 runs (8 atoms, 784 k-points, spin-polarised): from 15 s (bands at 364 k-points) to 26 s (bands at 320 k-points) on 16 vCPUs (AMD EPYC), summing to 3.1 min.", "BoltzTraP2, band interpolation and Boltzmann transport, 4 runs (8 atoms): from 21 s (15 bands, 175 irreducible k-points) to 36 s (15 bands, 1,092 irreducible k-points) on 4 vCPUs (AMD EPYC), summing to 1.9 min.", "Together these used 57 vCPU-minutes."]}}